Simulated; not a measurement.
{"formula": "ZnS2", "space_group": "Pa-3", "property": "relaxed structure and ground state", "method": {"name": "RPBE", "program": "dft", "in_general": "The crystal is relaxed with density functional theory in a plane-wave PAW code, using RPBE, a GGA functional, with spin. DFT starts from a learned potential's guess (PET-MAD or PET-OMat) where that lies near the starting structure, and from the starting structure too where the guess goes far. A few collinear magnetic orders are tried wherever a moment survives, and the relaxation keeps the starting symmetry unless such an order lowers it. All this is at 0 K, for perfectly ordered crystals, without zero-point energy, spin–orbit coupling, a Hubbard U or long-range dispersion forces."}, "values": {"volume_Å3_per_atom": 18.73, "density_g_per_cm3": 3.83, "formation_energy_eV_per_atom": -0.283, "band_gap_eV": 1.44, "least_direct_gap_eV": 1.74, "magnetic_order": "none"}, "structure": {"cell": {"a": 6.08}, "sites": [["Zn", "4a", 0, 0, 0], ["S", "8c", 0.4005, 0.4005, 0.4005]], "relaxed_in": "RPBE", "starting_structure": "a calculated one from the Materials Project", "before_relaxation": {"space_group": "Pa-3", "cell": {"a": 5.945}, "sites": [["Zn", "4a", 0, 0, 0], ["S", "8c", 0.3998, 0.3998, 0.3998]]}}, "notes_on_the_results": {"notes": ["Relaxed ZnS₂: space group Pa-3, 12 atoms in the primitive cell, 18.73 Å³ per atom, 3.83 g/cm³", "Neighbours: Zn has 6 S at 2.58 Å [ZnS₆ octahedron, angles 87 to 93°]. S has 1 S at 2.10 Å and 3 Zn at 2.58 Å.", "Formation energy: −0.283 eV per atom, from hcp Zn (space group P6_3/mmc) and orthorhombic S₈ (space group Fddd).", "Magnetism: no moments survive from a start with parallel spins.", "Band gap (RPBE): 1.44 eV, indirect, from Γ to a point near k = (0.2, 0.2, 0.2). The least direct gap is 1.74 eV, at a point near k = (0.27, 0, 0). Here k is in the reciprocal axes of the conventional cell."]}, "run_times": {"this_calculation": ["RPBE single point, 2 runs (12 atoms): 5 s (54 k-points, spin-polarised) and 5 s (250 k-points) on 4 vCPUs.", "RPBE relaxation (12 atoms, 54 k-points, 6 steps): 8 s on 4 vCPUs (Intel Xeon).", "RPBE single point with band energies, 2 runs (12 atoms, 54 k-points): 4 s (bands at 22 k-points) and 10 s (bands at 32 k-points) on 4 vCPUs.", "Together these used 2.1 vCPU-minutes."]}}